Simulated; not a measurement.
{"formula": "Tl2Np2ZrSe6", "space_group": "C2/m", "property": "Mössbauer parameters", "of": {"nucleus": "237Np"}, "method": {"name": "r²SCAN+rVV10", "program": "dft", "known_error": "In our tests its isomer shifts missed 6 measured ones by 6 mm/s on average, of a range of 92."}, "notes": ["The parameters are for atoms at rest. They are calculated with harder PAW data than usual. Velocities are for the γ ray of 59.54 keV. The coupling is eQVzz, for the ground level's tabulated quadrupole moment Q of +3886 mb (Stone, IAEA, INDC(NDS)-0833, 2021).", "The isomer shift is against NpAl₂, from the density at the nucleus by a straight line that is fitted to the measured shifts of 6 sites. So few sites, of which only one is in a metal, make the known error itself unsure. The one of Np(VI) was missed by 16 mm/s when it was left out of the fit. We haven't compared this nucleus's calculated couplings with measured ones.", "Spin–orbit coupling is left out, which can move the gradients at and beside Tl and Np. In our tests it moved some heavy elements' by next to nothing, and Bi's in Bi₂Se₃ by over half.", "The gradients are those of the magnetic state, whose order, uneven filling of the orbitals or slight distortion can give a site a gradient or an asymmetry that the structure's symmetry forbids.", "The remaining notes are on the crystal's structure and ground state.", "A partly filled 5f shell has several states in r²SCAN, and a calculation can end in one that is up to 0.1 eV per atom above the lowest, with another gap and another ranking of the magnetic orders.", "The ground state's moments on neptunium are the spins alone, without the orbital moments that spin–orbit coupling brings. The real moments on neptunium, and their order, may be quite different, or they may vanish.", "r²SCAN puts the filled 5f levels of neptunium too high and the empty ones too low, so the real gap may be much wider than r²SCAN's.", "The ground state's two gaps alone don't show whether spin–orbit coupling has inverted the bands.", "With spin–orbit coupling a gap in r²SCAN+rVV10 is usually too narrow, unless the bands are inverted, so it needn't be nearer the real one than the gap without.", "r²SCAN+rVV10 can choose the wrong magnetic order, or give one to a crystal that really has none."], "caution": "The crystal's structure or ground state is in some doubt; see the notes after the results.", "values": {"sites": {"Np": {"isomer_shift_mm_per_s": 20, "quadrupole_coupling_mm_per_s": null}}}, "structure": {"cell": {"a": 7.155, "b": 12.312, "c": 8.005, "beta": 107.84}, "sites": [["Tl", "4g", 0, 0.1715, 0], ["Np", "4h", 0, 0.3332, 0.5], ["Zr", "2c", 0, 0, 0.5], ["Se", "4i", 0.2401, 0, 0.2929], ["Se", "8j", 0.228, 0.1555, 0.7054]], "relaxed_in": "r²SCAN+rVV10", "starting_structure": "a calculated one from the Alexandria database"}, "ground_state": {"method": "r²SCAN+rVV10", "program": "dft", "energy_above_hull_meV_per_atom": 27, "magnetic_order": "ferromagnetic", "kind_of_order_is_decided_in_this_method": false}, "notes_on_the_results": {"notes": ["At Np the calculation gives a quadrupole coupling eQVzz of +22.23 mm/s, from Vzz = +11.4 at 54° to its shortest bond (to Se) and η = 0.07, with Vzz in 10²¹ V/m².", "No quadrupole coupling is given as a value, since the f shell may be partly filled, and this calculation can't be relied on for which of its orbitals are filled.", "No hyperfine field is given, since at Np it usually comes mostly from the 5f electrons' orbital moment, which needs spin–orbit coupling.", "The remaining notes are on the crystal's structure and ground state.", "The magnetic order is undecided, since the lowest states are too close to rank with confidence."]}, "run_times": {"this_property": ["r²SCAN+rVV10 single point with electric field gradients (11 atoms, 162 k-points, spin-polarised, 800 eV cutoff): 2.1 min on 16 vCPUs (AMD EPYC)."]}}